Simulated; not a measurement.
{"formula": "KErW2O8", "space_group": "C2/c", "property": "lattice thermal conductivity", "of": {"temperature_K": 300}, "method": {"name": "the phonons' Boltzmann equation with three-phonon, four-phonon and isotope scattering, and wave-like tunnelling between branches, on forces from r²SCAN", "program": "Our DFT code, phono3py 4.13 and FourPhonon 1.3, with our own scripts for the force constants", "known_error": "In our test of r²SCAN near 300 K on 44 crystals that are bonded in three dimensions, it lay typically 13% above single crystals' measured values and 50% above polycrystals', and one in ten was off by a factor of 2."}, "notes": ["The crystal is taken as perfectly ordered, and any mixing of its elements on one kind of site, as in a solid solution, would usually lower the conductivity, and greatly if their masses differ widely.", "The conductivity is a mean over directions, for the perfect lattice as it is at 0 K, whether or not that survives to this temperature.", "The force constants were fitted to the forces in 70 randomly displaced supercells, with Born charges found by perturbation theory in our DFT code with r²SCAN.", "The strongest bonds set the cubic forces' share, which says little of a loosely held atom.", "The carriers' medians are weighted by the heat that each mode carries, and that of the free path needn't be the product of the other two. These medians follow whichever modes still carry the heat, so more scattering can raise them.", "Branches are counted from the lowest at each wavevector.", "The phonons' mesh has 250 wavevectors, and a listed mode's share of the heat is that of all its equivalent wavevectors together. The modes nearest Γ also stand for the longer waves that the mesh misses, so their shares, and those of the lowest frequencies, depend on the mesh.", "Tunnelling between branches is in the conductivity, and is left out of the shares of the heat and of the medians.", "The 4f levels of Er, which scatter phonons and hold heat in a real crystal, are left out.", "Wavevectors q are in the reciprocal axes of the conventional cell. After ≡ comes the shortest equivalent one.", "Our tests of these vibrations against measurement had no crystal with a partly filled 4f shell in the core.", "The values leave out spin–orbit coupling.", "The remaining notes are on the crystal's structure and ground state.", "Er is calculated as trivalent, with its 4f electrons held in the core, so their moment and levels are left out. Its PAW file is pslibrary's, regenerated with an added f projector that was set by agreement with VASP.", "The gap in r²SCAN is usually too narrow, but the 4f levels that are left out, above all Pr's and Tb's, can really lie inside a wide gap, and make the real one narrower still.", "The ground state's values with spin–orbit coupling are our DFT code's without it, plus the changes that VASP finds in r²SCAN, since our DFT code can't add it with our PAW files that hold 4f electrons in the core."], "caution": "Some of these results are doubtful; see the notes after them.", "values": {"conductivity_W_per_m_K": 2.6, "conductivity_by_axis_W_per_m_K": {"a": 2.3, "b": 2.0, "c": 3.2}, "principal_conductivities_W_per_m_K": [2.0, 2.2, 3.4], "isotopically_pure_conductivity_W_per_m_K": 2.6, "conductivity_in_100_nm_grains_W_per_m_K": 2.1, "conductivity_by_axis_within_one_100_nm_grain_W_per_m_K": {"a": 2.0, "b": 1.5, "c": 2.7}, "frequency_below_which_heat_is_carried_in_100_nm_grains_cm-1": {"50%": 64, "90%": 352}, "percent_of_heat_by_the_lowest_three_branches_in_100_nm_grains": 57, "lattice_thermal_diffusivity_mm2_per_s": 1.1, "isochoric_heat_capacity_MJ_per_m3_K": 2.42, "heat_carriers": {"median_free_path_nm": 14, "median_speed_km_per_s": 2.3, "median_lifetime_ps": 6.0, "percent_of_heat_capacity_that_carries_half_the_heat": 1.1}, "frequency_below_which_heat_is_carried_cm-1": {"50%": 55, "90%": 320}, "percent_of_heat_by_frequency_cm-1": {"0 to 50": 44, "50 to 100": 28, "100 to 150": 8, "150 to 200": 3, "200 to 250": 3, "250 to 300": 3, "300 to 350": 3, "350 to 400": 2, "400 to 450": 1, "over 450": 5}, "percent_of_heat_by_branch": {"1": 15, "2": 28, "3": 22, "4": 4, "5": 3, "6": 1, "7 to 72": 28}, "modes_that_carry_the_most_heat": [{"branch": 3, "at": "q = (0, 1/5, 0)", "equivalent_wavevectors": 2, "frequency_cm-1": 33, "speed_km_per_s": 4.9, "lifetime_ps": 34, "percent_of_heat": 5.3}, {"branch": 2, "at": "q = (1/5, 1/5, 0)", "equivalent_wavevectors": 4, "frequency_cm-1": 27, "speed_km_per_s": 2.5, "lifetime_ps": 35, "percent_of_heat": 3.4}, {"branch": 3, "at": "q = (1/5, 0, 0)", "equivalent_wavevectors": 2, "frequency_cm-1": 40, "speed_km_per_s": 4.8, "lifetime_ps": 11, "percent_of_heat": 2.4}, {"branch": 2, "at": "q = (0, 1/5, 0)", "equivalent_wavevectors": 2, "frequency_cm-1": 19, "speed_km_per_s": 2.8, "lifetime_ps": 44, "percent_of_heat": 2.2}, {"branch": 3, "at": "q = (1/5, 1/5, −1/5)", "equivalent_wavevectors": 4, "frequency_cm-1": 51, "speed_km_per_s": 4.1, "lifetime_ps": 7.8, "percent_of_heat": 2.1}, {"branch": 3, "at": "q = (1/5, 0, −1/5)", "equivalent_wavevectors": 2, "frequency_cm-1": 41, "speed_km_per_s": 4.5, "lifetime_ps": 8.8, "percent_of_heat": 1.9}, {"branch": 1, "at": "q = (1/5, 0, −1/5)", "equivalent_wavevectors": 2, "frequency_cm-1": 21, "speed_km_per_s": 2.8, "lifetime_ps": 24, "percent_of_heat": 1.9}, {"branch": 3, "at": "q = (1/5, 1/5, 0)", "equivalent_wavevectors": 4, "frequency_cm-1": 48, "speed_km_per_s": 4.3, "lifetime_ps": 6.5, "percent_of_heat": 1.8}], "heat_capacity_weighted_anharmonic_linewidth_percent_of_frequency": 2.0, "cubic_forces_at_classical_thermal_displacements_percent_of_harmonic": 14, "four_phonon_percent_of_heat_carrying_phonons_scattering": 10, "tunnelling_percent_of_conductivity": 13}, "structure": {"cell": {"a": 10.614, "b": 10.287, "c": 7.516, "beta": 130.8}, "sites": [["K", "4e", 0, 0.2006, 0.25], ["Er", "4e", 0, 0.7722, 0.25], ["W", "8f", 0.1974, 0.5005, 0.7361], ["O", "8f", 0.0232, 0.391, 0.9692], ["O", "8f", 0.125, 0.0825, 0.6885], ["O", "8f", 0.1918, 0.4236, 0.4443], ["O", "8f", 0.2235, 0.1579, 0.1231]], "relaxed_in": "r²SCAN", "starting_structure": "a calculated one from the Materials Project"}, "ground_state": {"method": "r²SCAN", "program": "our DFT code", "energy_above_hull_meV_per_atom": 0, "magnetic_order_without_4f_moments": "none"}, "notes_on_the_results": {"notes": ["The direction of the lowest principal value lies along b.", "The conductivity would be 11% higher without four-phonon scattering, and unchanged in the relaxation-time approximation.", "Our own correction for the longest sound waves, which phono3py's mesh samples poorly, gives 12% of the conductivity.", "The grains' walls are taken to scatter every phonon. The conductivity in grains includes 0.34 W/(m K) of tunnelling, which was calculated again with the walls' scattering added to the modes' widths. The values by axis within one grain include tunnelling.", "Tunnelling isn't calculated again for the mean values without four-phonon scattering and with one isotope of each element, but is held at 0.34 W/(m K).", "By the fitted force constants, the lowest optical mode at Γ is 69 cm⁻¹, with 53% of its kinetic energy on Er and 37% on W; and the lowest mode of the waves that double the cell, at the zone-boundary point q = (1, 0, 0) ≡ (0, 1, 0), is 28 cm⁻¹, with 51% of its kinetic energy on W, 31% on Er and 18% on O. Under 40 cm⁻¹ the fit can be off by tens of cm⁻¹, and can hide a weak instability. A mode can be low because its atoms are heavy, so these shares needn't show which atom is held most loosely.", "A separate calculation of its harmonic spectrum, by frozen waves, found no imaginary mode at its own wavevectors."]}, "run_times": {"this_property": ["Drawing of randomly displaced supercells: 2 s on 4 vCPUs (Intel Xeon).", "Our DFT code, r²SCAN single point, 68 runs: from 8 s (72 atoms, 4 k-points) to 27 s (120 atoms, 6 k-points) on 16 vCPUs, summing to 17 min.", "Our DFT code, r²SCAN single point, 6 runs (96 atoms, 2 k-points): 25 to 28 s each on 4 vCPUs (AMD EPYC), summing to 2.6 min.", "Our DFT code, r²SCAN DFPT permittivity and Born charges with their ground state (24 atoms, 3×3×3 k-mesh, 4×4×4 k-mesh for the field's response in a reduced basis): 3.4 min on 16 vCPUs (AMD EPYC).", "phono3py and FourPhonon, phonon Boltzmann transport with three-phonon scattering and randomly sampled four-phonon processes, after a fit of force constants to given forces (24 atoms, 250 three-phonon q-points): 7.5 min on 16 vCPUs (AMD EPYC).", "Together these used 7.6 vCPU-hours."]}}